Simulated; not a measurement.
{"formula": "Ru2Ir3", "space_group": "C2/c", "property": "plasma frequency and Fermi velocity", "method": {"name": "r²SCAN", "program": "The DFT code and BoltzTraP2 26.3.1", "known_error": "In our tests on 28 metals, its plasma frequencies missed the measured ones by 13% in the median and were mostly too high, most of all in the magnets Fe and FeSn, at 1.7 and 2.6 times the measured."}, "notes": ["The sums over the Fermi surface are at 300 K, without spin–orbit coupling. The plasma frequency is Drude's, unscreened. All electrons are taken to have one mean free path λ, which isn't calculated. Correlations that make electrons heavier are left out."], "caution": "Some of these results are doubtful; see the notes after them.", "structure": {"cell": {"a": 9.084, "b": 4.718, "c": 6.961, "beta": 110.99}, "sites": [["Ru", "8f", 0.2011, 0.1672, 0.1505], ["Ir", "4e", 0, 0.834, 0.25], ["Ir", "8f", 0.1011, 0.3329, 0.4506]], "relaxed_in": "r²SCAN", "starting_structure": "a calculated one from the Alexandria database"}, "values": {"plasma_frequency_eV": 7.19, "rms_fermi_velocity_1e5_m_per_s": 5.37, "resistivity_times_mean_free_path_1e-16_ohm_m2": 5.57, "lowest_plasma_frequency_eV": 7.02, "highest_plasma_frequency_eV": 7.42, "resistivity_times_mean_free_path_along_best_axis_1e-16_ohm_m2": 4.9, "resistivity_times_mean_free_path_along_worst_axis_1e-16_ohm_m2": 6.07}, "ground_state": {"method": "r²SCAN", "program": "dft", "energy_above_hull_meV_per_atom": 17, "magnetic_order": "none"}, "notes_on_the_results": {"notes": ["The plasma frequency is 7.42 eV at 17° from [10−1], 7.12 along [101] and 7.02 along b, with a root mean square of 7.19. On their own k-mesh, these sums have 0.96 states per eV and atom at the Fermi level.", "The resistivity times λ is 4.90 × 10⁻¹⁶ Ω m² at 5° from [10−1], 5.90 at 21° from [101] and 6.07 along b, with a harmonic mean of 5.57.", "These figures aren't quite converged: between the two densest k-meshes that were used, the lowest, the middle and the highest plasma frequency differ by 0.31, 0.30 and 0.28 eV, and their root mean square by 4%.", "A check of the slopes at some points suggests that the interpolation makes the plasma frequency about 4% too low."]}, "run_times": {"this_property": ["r²SCAN single point with band energies, 22 runs (10 atoms, 405 k-points): from 10 s (bands at 152 k-points) to 33 s (bands at 1,002 k-points) on 16 vCPUs (AMD EPYC), summing to 8.6 min.", "BoltzTraP2, band interpolation and Boltzmann transport, 3 runs (10 atoms, 11 bands): from 8 s (152 irreducible k-points) to 15 s (1,146 irreducible k-points) on 4 vCPUs (Intel Xeon), summing to 32 s.", "BoltzTraP2, band interpolation and Boltzmann transport, 2 runs (10 atoms, 11 bands): 41 s (3,349 irreducible k-points) and 5.9 min (10,021 irreducible k-points) on 32 vCPUs (AMD EPYC).", "Together these used 5.8 vCPU-hours."]}}